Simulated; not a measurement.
{"formula": "AuBe", "space_group": "P2_13", "property": "Seebeck coefficient against doping and temperature", "of": {"carriers": "electrons"}, "method": {"name": "Boltzmann equation at a constant relaxation time, on HSE06's bands with spin–orbit coupling, as our own script fitted them to its levels and r²SCAN's", "program": "The DFT code and BoltzTraP2 26.3.1", "known_error": "In our tests on five undoped semimetals at 300 K, it had the wrong sign in two, and missed the measured coefficients by 8 to 79 μV/K, while it gave another, Fe₂VAl, a false gap of about 1 eV. In later tests with the DFT code on ScAs and WSi₂, whose bands overlap by over 1 eV, it had the right signs, and missed their small coefficients by up to 7 μV/K. Our only test on a doped crystal whose bands overlap by over 0.1 eV in r²SCAN was Cu₃SbSe₄, which is really a semiconductor, and there it missed measured coefficients by up to 370 μV/K."}, "notes": ["Each mass is that of one parabolic band with as many electrons and the same conductivity or Seebeck coefficient. Those are of the electrons alone, and count the undoped crystal's own among them.", "While one sign of carrier conducts, the coefficient depends on how the relaxation time changes with energy, and not on its length. The second set of values has scattering in proportion to the density of states, which in doped crystals missed measurements by more, nearly always falling short, and sometimes had the wrong sign. Among undoped semimetals it had the measured sign in CoSi, NbP, NbAs, TaAs and ScAs, but on r²SCAN's bands not in Fe₂VAl.", "Doping only moves the Fermi level in the static crystal's bands, which is crude at 10²¹ per cm³. Phonon drag and polarons are left out, and whether the crystal can be so doped or so heated isn't calculated."], "caution": "Some of these results are doubtful; see the notes after them.", "values": {"seebeck_coefficient_microvolt_per_K": null}, "structure": {"cell": {"a": 4.687}, "sites": [["Au", "4a", 0.0956, 0.0956, 0.0956], ["Be", "4a", 0.4039, 0.4039, 0.4039]], "relaxed_in": "r²SCAN", "starting_structure": "a measured one from the Crystallography Open Database"}, "ground_state": {"method": "r²SCAN", "program": "dft", "energy_above_hull_meV_per_atom": 0, "magnetic_order": "none"}, "notes_on_the_results": {"notes": ["The interpolation misses further points by about 14 meV, which is more than our check allows. So the figures are only a guide, and aren't counted as this crystal's values.", "The bands are r²SCAN's, corrected by a fit to HSE06's own levels at 74 k-points. Near the edges the fit misses a point that is left out of it by about 18 meV, on average.", "The bands have an overlap of 2.19 eV, against an overlap of 1.97 eV in r²SCAN with spin–orbit coupling. A narrow gap or an overlap can change much with the method, and these results with it. HSE06 was made self-consistent on a thin k-mesh, which can widen a narrow gap by about 0.05 eV.", "Within 0.3 eV of their bottom, the conduction bands have minima at R (one valley, shared by 2 bands). Valleys with a barrier of under 15 meV between them count as one.", "BoltzTraP2 interpolated the bands from 722 k-points that symmetry leaves distinct, and misses further points in and around the overlap by about 14 meV.", "If the real crystal has a gap, even HSE06 may leave it too narrow or closed, since the structure was relaxed without one, which can move the bonds that set it.", "The undoped crystal's own electrons and holes change the coefficient by 10 μV/K or more up to 10²¹ per cm³ at 300 K, up to 10²¹ at 600 K and up to 10²¹ at 900 K, and the second set's often at heavier doping and lower temperature too. Those values, of which some even have their sign reversed, hang on the overlap, and on giving electrons and holes the same relaxation time.", "The undoped values hang on the overlap, and the coefficient above all on the assumption that electrons and holes have the same relaxation time. At 300, 600 and 900 K the two sets disagree even in its sign, so the bands alone don't settle it.", "No doping that was calculated gives the coefficient the carriers' own sign, so they have no power factor.", "The remaining notes are on the crystal's structure and ground state.", "Learned potentials relaxed some other structures of this formula and put them higher, and DFT didn't calculate them, so one may still be lower."]}, "run_times": {"this_property": ["r²SCAN+SOC single point with band energies, 10 runs (8 atoms, 500 k-points): from 8 s (bands at 6 k-points) to 21 s (bands at 131 k-points) on 16 vCPUs (AMD EPYC), summing to 2.5 min.", "Gaussian-process model of a hybrid's correction to the bands, 4 runs: 2 to 3 s each on 4 vCPUs (Intel Xeon), summing to 9 s.", "HSE06+SOC single point with band energies, 3 runs (8 atoms, 32 k-points, light settings): from 64 s (bands at 28 k-points) to 71 s (bands at 20 k-points) on 16 vCPUs (AMD EPYC), summing to 3.3 min.", "BoltzTraP2, band interpolation and Boltzmann transport (8 atoms, 14 bands, 722 irreducible k-points): 28 s on 4 vCPUs (Intel Xeon).", "BoltzTraP2, band interpolation and search for valleys (8 atoms, 14 bands, 722 irreducible k-points): 30 s on 4 vCPUs (Intel Xeon).", "Together these used 98 vCPU-minutes."]}}